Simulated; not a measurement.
{"formula": "Sr2MgH6", "space_group": "P-3m1", "property": "effective masses", "method": {"name": "r²SCAN without spin–orbit coupling or phonons, as the bare bands' conductivity masses, averaged over each edge's carriers at 300 K", "program": "The DFT code and BoltzTraP2 26.3.1", "known_error": "In our tests against HSE06 with spin–orbit coupling, r²SCAN's mean masses were 8% off for the electrons of 12 semiconductors and 13% off for the holes of nine, which were mostly too light."}, "notes": ["A carrier's mass is the harmonic mean over directions.", "The distance to the next band is the least at one k-point, among the states within 0.1 eV of the edge.", "Coordinates of k are in the reciprocal axes of the conventional cell.", "The remaining notes are on the crystal's structure and ground state.", "The gap in r²SCAN is typically 20 to 30% too narrow, by our tests."], "caution": "Some of these results are doubtful; see the notes after them.", "values": {"electron_mass_mₑ": 0.43, "electron_masses_by_direction_mₑ": {"in the ab plane": 0.4, "along c": 0.54}, "electron_density_of_states_mass_mₑ": 1.5, "effective_density_of_conduction_states_at_300_K_per_cm3": 4.5e+19, "conduction_bottom_at": "near k = (0, 0.48, 0.34)", "distance_to_the_next_conduction_band_eV": 0.78, "hole_mass_mₑ": 0.75, "hole_masses_by_direction_mₑ": {"in the ab plane": 2.2, "along c": 0.33}, "hole_density_of_states_mass_mₑ": 2.2, "effective_density_of_valence_states_at_300_K_per_cm3": 8e+19, "valence_top_at": "K", "distance_to_the_next_valence_band_eV": 0.29}, "structure": {"cell": {"a": 5.471, "c": 4.187}, "sites": [["Sr", "2d", "1/3", "2/3", 0.2636], ["Mg", "1a", 0, 0, 0], ["H", "6i", 0.1767, 0.8233, 0.7652]], "relaxed_in": "r²SCAN", "starting_structure": "a calculated one from the Materials Project"}, "ground_state": {"method": "r²SCAN", "program": "dft", "energy_above_hull_meV_per_atom": 5, "magnetic_order": "none"}, "notes_on_the_results": {"notes": ["HSE06 puts the conduction bottom at Γ, so the electrons' masses may differ from these."]}, "run_times": {"this_property": ["r²SCAN single point with band energies, 3 runs (9 atoms, 150 k-points): from 5 s (bands at 1 k-point) to 7 s (bands at 106 k-points) on 4 vCPUs (AMD EPYC), summing to 19 s.", "r²SCAN single point with band energies, 4 runs (9 atoms, 150 k-points): from 5 s (bands at 320 k-points) to 8 s (bands at 285 k-points) on 16 vCPUs (AMD EPYC), summing to 26 s.", "BoltzTraP2, band interpolation and Boltzmann transport (9 atoms, 4 bands, 670 irreducible k-points): 42 s on 4 vCPUs (AMD EPYC).", "Together these used 11 vCPU-minutes."]}}